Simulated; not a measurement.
{"material": "amorphous La₀.₈Zr₀.₂O₀.₉₇N₀.₄₂ on GaN", "family": "amorphous insulators on GaN and silicon carbide", "design": {"channel": "GaN", "host": "La", "guest": "Zr", "share": 0.2, "nitrogen": 0.3}, "what": "one periodic stack of amorphous La₀.₈Zr₀.₂O₀.₉₇N₀.₄₂ and GaN(0001), with two interfaces", "formula": "Ga120La33Zr8H18N139O46", "method": "Quenched from the melt with the learned potential PET-MAD, and partly relaxed in r²SCAN with the channel's inner planes held. The barriers use this stack's line-up, HSE06 edges for the channel, and dielectric-dependent PBE0 edges for the vibrating glass. The channel is two mirrored halves, whose backs are capped with hydrogen and face each other across a gap.", "check_against_measurements": {"summary": "Barriers for holes were compared with 18 photoemission values from three groups, mostly of simple oxides on GaN. A change of insulator within one group's values was 0.63 eV off, against 1.03 eV for predicting no change, but among the metal oxides alone it was hardly better than predicting no change. Barriers for electrons failed the same check (1.6 eV off, no better than no change), and oxynitrides, the interface's own dipole and the other properties are unchecked.", "properties": {"barrier for holes": {"bar": "missed, with an error in a change of 0.63 eV, where 0.5 was allowed and predicting no change gives 1.03", "least_change_taken_as_resolved": "0.65 eV"}}, "failed": {"barrier for electrons": "an error in a change of 1.63 eV, against a bar of 0.50 and 1.60 for predicting no change"}}, "known_limit": "Against 12 measured cases on GaN and SiC, ten of this method's conduction edges were within about 0.8 eV, as often high as low. MgO's was about 3 eV too low, and that of an oxide of Al and Ti 1.5 eV too high. So a change in the barrier for electrons between insulators was no better than predicting none.", "caveats": ["By our own rule, a cell is partly crystallised if its cations' strongest Bragg peak is over half a perfect crystal's. Glassy ones have 0.15 to 0.4 of it, and some lie between.", "The hybrid's gaps of these glasses can miss those of real films by about 2 eV either way. Silica's is 9.9 eV against a measured 8.9 (Afanas'ev and Stesmans, 2000), and MgO's barriers on GaN are 2.3 eV for holes and 0.1 for electrons, against a measured 1.2 and 2.8 (Supardan and colleagues, 2019)."], "against_photoemission": "This very pair wasn't compared. In the check's La₂O₃ on GaN, the barrier for holes is 0.97 eV below one group's measured value. Nitrogen moves the valence edge, and this design may miss by another amount.", "quench_ps": 13.8, "partly_crystallised": false, "strongest_bragg_peak_of_the_cations": 0.328, "barriers_ev": {"electrons": 1.517, "holes": -1.329}, "r2scan_gap_at_one_k_point_ev": 0.37, "largest_force_left_ev_angstrom": 0.235, "structure_from_learned_potential": {"lattice_angstrom": [[9.567, 5.524, 0.0], [-9.567, 5.524, 0.0], [0.0, 0.0, 48.978]], "sites_fractional": [["Ga", 0.9973, 0.5004, 0.5721], ["Ga", 0.1827, 0.8305, 0.57], ["Ga", 1.0, 0.9933, 0.5774], ["Ga", 0.1714, 0.3408, 0.5749], ["Ga", 0.3316, 0.6842, 0.5672], ["Ga", 0.3249, 0.158, 0.5739], ["Ga", 0.5018, 0.504, 0.565], ["Ga", 0.666, 0.8385, 0.5734], ["Ga", 0.4799, 0.9827, 0.5721], ["Ga", 0.6685, 0.3229, 0.5766], ["Ga", 0.8305, 0.6563, 0.5757], ["Ga", 0.8384, 0.1644, 0.5736], ["N", 0.1586, 0.6588, 0.5559], ["N", 0.3323, 0.006, 0.5566], ["N", 0.1622, 0.1667, 0.5619], ["N", 0.3354, 0.5099, 0.5601], ["N", 0.5063, 0.8354, 0.5568], ["N", 0.4982, 0.3317, 0.5626], ["N", 0.6713, 0.6715, 0.5607], ["N", 0.8382, 0.9964, 0.5609], ["N", 0.6606, 0.1535, 0.5619], ["N", 0.8253, 0.4919, 0.5599], ["N", 0.0036, 0.8269, 0.5634], ["N", 0.0022, 0.3348, 0.5606], ["Ga", 0.1643, 0.6653, 0.5173], ["Ga", 0.3337, 0.0012, 0.5181], ["Ga", 0.1652, 0.1658, 0.5211], ["Ga", 0.331, 0.5001, 0.5187], ["Ga", 0.5023, 0.835, 0.518], ["Ga", 0.5002, 0.3299, 0.5199], ["Ga", 0.6702, 0.6702, 0.5194], ["Ga", 0.8349, 0.0001, 0.5206], ["Ga", 0.6661, 0.1648, 0.5209], ["Ga", 0.832, 0.499, 0.5203], ["Ga", 0.0003, 0.8331, 0.5211], ["Ga", 0.0002, 0.3336, 0.5203], ["N", 0.0, 0.5, 0.5068], ["N", 0.1667, 0.8333, 0.5068], ["N", 0.0, 0.0, 0.5068], ["N", 0.1667, 0.3333, 0.5068], ["N", 0.3333, 0.6667, 0.5068], ["N", 0.3333, 0.1667, 0.5068], ["N", 0.5, 0.5, 0.5068], ["N", 0.6667, 0.8333, 0.5068], ["N", 0.5, 0.0, 0.5068], ["N", 0.6667, 0.3333, 0.5068], ["N", 0.8333, 0.6667, 0.5068], ["N", 0.8333, 0.1667, 0.5068], ["Ga", 0.0, 0.5, 0.4668], ["Ga", 0.1667, 0.8333, 0.4668], ["Ga", 0.0, 0.0, 0.4668], ["Ga", 0.1667, 0.3333, 0.4668], ["Ga", 0.3333, 0.6667, 0.4668], ["Ga", 0.3333, 0.1667, 0.4668], ["Ga", 0.5, 0.5, 0.4668], ["Ga", 0.6667, 0.8333, 0.4668], ["Ga", 0.5, 0.0, 0.4668], ["Ga", 0.6667, 0.3333, 0.4668], ["Ga", 0.8333, 0.6667, 0.4668], ["Ga", 0.8333, 0.1667, 0.4668], ["N", 0.1667, 0.6667, 0.4537], ["N", 0.3333, 1.0, 0.4537], ["N", 0.1667, 0.1667, 0.4537], ["N", 0.3333, 0.5, 0.4537], ["N", 0.5, 0.8333, 0.4537], ["N", 0.5, 0.3333, 0.4537], ["N", 0.6667, 0.6667, 0.4537], ["N", 0.8333, 1.0, 0.4537], ["N", 0.6667, 0.1667, 0.4537], ["N", 0.8333, 0.5, 0.4537], ["N", 0.0, 0.8333, 0.4537], ["N", 1.0, 0.3333, 0.4537], ["Ga", 0.1667, 0.6667, 0.4138], ["Ga", 0.3333, 1.0, 0.4138], ["Ga", 0.1667, 0.1667, 0.4138], ["Ga", 0.3333, 0.5, 0.4138], ["Ga", 0.5, 0.8333, 0.4138], ["Ga", 0.5, 0.3333, 0.4138], ["Ga", 0.6667, 0.6667, 0.4138], ["Ga", 0.8333, 1.0, 0.4138], ["Ga", 0.6667, 0.1667, 0.4138], ["Ga", 0.8333, 0.5, 0.4138], ["Ga", 0.0, 0.8333, 0.4138], ["Ga", 1.0, 0.3333, 0.4138], ["N", 0.0, 0.5, 0.4007], ["N", 0.1667, 0.8333, 0.4007], ["N", 0.0, 0.0, 0.4007], ["N", 0.1667, 0.3333, 0.4007], ["N", 0.3333, 0.6667, 0.4007], ["N", 0.3333, 0.1667, 0.4007], ["N", 0.5, 0.5, 0.4007], ["N", 0.6667, 0.8333, 0.4007], ["N", 0.5, 0.0, 0.4007], ["N", 0.6667, 0.3333, 0.4007], ["N", 0.8333, 0.6667, 0.4007], ["N", 0.8333, 0.1667, 0.4007], ["Ga", 0.0, 0.5, 0.3607], ["Ga", 0.1667, 0.8333, 0.3607], ["Ga", 0.0, 0.0, 0.3607], ["Ga", 0.1667, 0.3333, 0.3607], ["Ga", 0.3333, 0.6667, 0.3607], ["Ga", 0.3333, 0.1667, 0.3607], ["Ga", 0.5, 0.5, 0.3607], ["Ga", 0.6667, 0.8333, 0.3607], ["Ga", 0.5, 0.0, 0.3607], ["Ga", 0.6667, 0.3333, 0.3607], ["Ga", 0.8333, 0.6667, 0.3607], ["Ga", 0.8333, 0.1667, 0.3607], ["N", 0.1667, 0.6667, 0.3477], ["N", 0.3333, 1.0, 0.3477], ["N", 0.1667, 0.1667, 0.3477], ["N", 0.3333, 0.5, 0.3477], ["N", 0.5, 0.8333, 0.3477], ["N", 0.5, 0.3333, 0.3477], ["N", 0.6667, 0.6667, 0.3477], ["N", 0.8333, 1.0, 0.3477], ["N", 0.6667, 0.1667, 0.3477], ["N", 0.8333, 0.5, 0.3477], ["N", 0.0, 0.8333, 0.3477], ["N", 1.0, 0.3333, 0.3477], ["H", 0.3333, 1.0, 0.3269], ["H", 0.1667, 0.1667, 0.3269], ["H", 0.3333, 0.5, 0.3269], ["H", 0.5, 0.8333, 0.3269], ["H", 0.6667, 0.6667, 0.3269], ["H", 0.6667, 0.1667, 0.3269], ["H", 0.8333, 0.5, 0.3269], ["H", 0.0, 0.8333, 0.3269], ["H", 1.0, 0.3333, 0.3269], ["Ga", 0.9998, 0.5001, 0.0102], ["Ga", 0.1735, 0.8351, 0.9994], ["Ga", 0.9924, 0.993, 0.0078], ["Ga", 0.1682, 0.3341, 0.0061], ["Ga", 0.3234, 0.6504, 0.9986], ["Ga", 0.3269, 0.1595, 0.0006], ["Ga", 0.5028, 0.4896, 0.9958], ["Ga", 0.6486, 0.8283, 0.9975], ["Ga", 0.5029, 0.0107, 0.9975], ["Ga", 0.6771, 0.3337, 0.9982], ["Ga", 0.8367, 0.676, 0.9962], ["Ga", 0.8435, 0.1645, 0.9993], ["N", 0.1673, 0.666, 0.0145], ["N", 0.3336, 0.9995, 0.0138], ["N", 0.1607, 0.1636, 0.0137], ["N", 0.3389, 0.4945, 0.0135], ["N", 0.4866, 0.8303, 0.0119], ["N", 0.503, 0.3257, 0.0118], ["N", 0.6633, 0.6652, 0.0103], ["N", 0.8232, 0.9896, 0.0133], ["N", 0.6775, 0.1681, 0.0122], ["N", 0.8337, 0.505, 0.0126], ["N", 0.0058, 0.8333, 0.0137], ["N", 0.002, 0.333, 0.0148], ["Ga", 0.1703, 0.6699, 0.0544], ["Ga", 0.3342, 0.9997, 0.0531], ["Ga", 0.168, 0.1664, 0.0549], ["Ga", 0.3369, 0.502, 0.0536], ["Ga", 0.4983, 0.8338, 0.052], ["Ga", 0.5008, 0.3332, 0.0521], ["Ga", 0.6658, 0.6668, 0.0513], ["Ga", 0.8291, 0.9979, 0.0538], ["Ga", 0.6668, 0.1664, 0.0523], ["Ga", 0.8296, 0.5005, 0.0537], ["Ga", 0.0007, 0.8305, 0.0538], ["Ga", 0.999, 0.3309, 0.0554], ["N", 0.0, 0.5, 0.0661], ["N", 0.1667, 0.8333, 0.0661], ["N", 0.0, 0.0, 0.0661], ["N", 0.1667, 0.3333, 0.0661], ["N", 0.3333, 0.6667, 0.0661], ["N", 0.3333, 0.1667, 0.0661], ["N", 0.5, 0.5, 0.0661], ["N", 0.6667, 0.8333, 0.0661], ["N", 0.5, 0.0, 0.0661], ["N", 0.6667, 0.3333, 0.0661], ["N", 0.8333, 0.6667, 0.0661], ["N", 0.8333, 0.1667, 0.0661], ["Ga", 0.0, 0.5, 0.1061], ["Ga", 0.1667, 0.8333, 0.1061], ["Ga", 0.0, 0.0, 0.1061], ["Ga", 0.1667, 0.3333, 0.1061], ["Ga", 0.3333, 0.6667, 0.1061], ["Ga", 0.3333, 0.1667, 0.1061], ["Ga", 0.5, 0.5, 0.1061], ["Ga", 0.6667, 0.8333, 0.1061], ["Ga", 0.5, 0.0, 0.1061], ["Ga", 0.6667, 0.3333, 0.1061], ["Ga", 0.8333, 0.6667, 0.1061], ["Ga", 0.8333, 0.1667, 0.1061], ["N", 0.1667, 0.6667, 0.1191], ["N", 0.3333, 1.0, 0.1191], ["N", 0.1667, 0.1667, 0.1191], ["N", 0.3333, 0.5, 0.1191], ["N", 0.5, 0.8333, 0.1191], ["N", 0.5, 0.3333, 0.1191], ["N", 0.6667, 0.6667, 0.1191], ["N", 0.8333, 1.0, 0.1191], ["N", 0.6667, 0.1667, 0.1191], ["N", 0.8333, 0.5, 0.1191], ["N", 0.0, 0.8333, 0.1191], ["N", 1.0, 0.3333, 0.1191], ["Ga", 0.1667, 0.6667, 0.1591], ["Ga", 0.3333, 1.0, 0.1591], ["Ga", 0.1667, 0.1667, 0.1591], ["Ga", 0.3333, 0.5, 0.1591], ["Ga", 0.5, 0.8333, 0.1591], ["Ga", 0.5, 0.3333, 0.1591], ["Ga", 0.6667, 0.6667, 0.1591], ["Ga", 0.8333, 1.0, 0.1591], ["Ga", 0.6667, 0.1667, 0.1591], ["Ga", 0.8333, 0.5, 0.1591], ["Ga", 0.0, 0.8333, 0.1591], ["Ga", 1.0, 0.3333, 0.1591], ["N", 0.0, 0.5, 0.1721], ["N", 0.1667, 0.8333, 0.1721], ["N", 0.0, 0.0, 0.1721], ["N", 0.1667, 0.3333, 0.1721], ["N", 0.3333, 0.6667, 0.1721], ["N", 0.3333, 0.1667, 0.1721], ["N", 0.5, 0.5, 0.1721], ["N", 0.6667, 0.8333, 0.1721], ["N", 0.5, 0.0, 0.1721], ["N", 0.6667, 0.3333, 0.1721], ["N", 0.8333, 0.6667, 0.1721], ["N", 0.8333, 0.1667, 0.1721], ["Ga", 0.0, 0.5, 0.2121], ["Ga", 0.1667, 0.8333, 0.2121], ["Ga", 0.0, 0.0, 0.2121], ["Ga", 0.1667, 0.3333, 0.2121], ["Ga", 0.3333, 0.6667, 0.2121], ["Ga", 0.3333, 0.1667, 0.2121], ["Ga", 0.5, 0.5, 0.2121], ["Ga", 0.6667, 0.8333, 0.2121], ["Ga", 0.5, 0.0, 0.2121], ["Ga", 0.6667, 0.3333, 0.2121], ["Ga", 0.8333, 0.6667, 0.2121], ["Ga", 0.8333, 0.1667, 0.2121], ["N", 0.1667, 0.6667, 0.2252], ["N", 0.3333, 1.0, 0.2252], ["N", 0.1667, 0.1667, 0.2252], ["N", 0.3333, 0.5, 0.2252], ["N", 0.5, 0.8333, 0.2252], ["N", 0.5, 0.3333, 0.2252], ["N", 0.6667, 0.6667, 0.2252], ["N", 0.8333, 1.0, 0.2252], ["N", 0.6667, 0.1667, 0.2252], ["N", 0.8333, 0.5, 0.2252], ["N", 0.0, 0.8333, 0.2252], ["N", 1.0, 0.3333, 0.2252], ["H", 0.3333, 1.0, 0.246], ["H", 0.1667, 0.1667, 0.246], ["H", 0.3333, 0.5, 0.246], ["H", 0.5, 0.8333, 0.246], ["H", 0.6667, 0.6667, 0.246], ["H", 0.6667, 0.1667, 0.246], ["H", 0.8333, 0.5, 0.246], ["H", 0.0, 0.8333, 0.246], ["H", 1.0, 0.3333, 0.246], ["Zr", 0.3405, 0.476, 0.937], ["La", 0.2922, 0.236, 0.8787], ["O", 0.6059, 0.8421, 0.9606], ["La", 0.4975, 0.0655, 0.7567], ["N", 0.238, 0.7096, 0.6586], ["O", 0.4612, 0.6035, 0.9078], ["O", 0.2938, 0.1415, 0.9635], ["La", 0.6775, 0.903, 0.7118], ["N", 0.0526, 0.0055, 0.7741], ["O", 0.3812, 0.4567, 0.8552], ["La", 0.1949, 0.8925, 0.633], ["N", 0.2863, 0.6136, 0.8176], ["O", 0.4972, 0.2389, 0.9075], ["N", 0.4998, 0.0399, 0.9589], ["N", 0.4893, 0.45, 0.9579], ["O", 0.7856, 0.6222, 0.6132], ["O", 0.868, 0.1629, 0.6108], ["La", 0.068, 0.0649, 0.9342], ["N", 0.314, 0.8947, 0.7857], ["La", 0.3986, 0.5151, 0.6889], ["La", 0.3784, 0.6785, 0.6282], ["La", 0.228, 0.0509, 0.8137], ["N", 0.6747, 0.3077, 0.615], ["N", 0.2442, 0.8022, 0.8543], ["O", 0.6267, 0.9459, 0.7602], ["La", 0.615, 0.6135, 0.8625], ["N", 0.2041, 0.2908, 0.9185], ["La", 0.2089, 0.5648, 0.7462], ["La", 0.8515, 0.8055, 0.8044], ["O", 0.7062, 0.4605, 0.8485], ["La", 0.6988, 0.7142, 0.9333], ["La", 0.9982, 0.6031, 0.9457], ["O", 0.19, 0.7434, 0.7132], ["O", 0.4248, 0.146, 0.847], ["O", 0.1958, 0.8105, 0.9625], ["La", 0.7458, 0.3946, 0.8899], ["La", 0.9162, 0.2699, 0.7043], ["N", 0.7181, 0.2566, 0.7762], ["O", 0.9786, 0.5773, 0.9012], ["O", 0.3081, 0.2771, 0.6677], ["O", 0.5394, 0.0345, 0.7089], ["N", 0.2805, 0.6036, 0.9611], ["Zr", 0.0644, 0.5839, 0.6831], ["Zr", 0.3744, 0.8448, 0.6885], ["O", 0.7797, 0.9767, 0.8137], ["O", 0.59, 0.6398, 0.8032], ["La", 0.674, 0.0777, 0.6375], ["O", 0.9326, 0.6456, 0.6647], ["N", 0.5486, 0.8339, 0.857], ["Zr", 0.3834, 0.8228, 0.9488], ["Zr", 0.8455, 0.4758, 0.6333], ["O", 0.2884, 0.0689, 0.7317], ["La", 0.3191, 0.6467, 0.8705], ["N", 0.8284, 0.9562, 0.9138], ["O", 0.6308, 0.379, 0.6675], ["N", 0.0454, 0.8085, 0.8205], ["Zr", 0.4909, 0.2471, 0.9471], ["La", 0.4474, 0.9937, 0.8764], ["Zr", 0.1784, 0.7256, 0.8116], ["O", 0.6999, 0.3435, 0.96], ["La", 0.1577, 0.1793, 0.7444], ["O", 0.902, 0.0783, 0.7284], ["La", 0.7479, 0.5502, 0.7018], ["O", 0.6336, 0.846, 0.6107], ["O", 0.1476, 0.0025, 0.8948], ["O", 0.1587, 0.1893, 0.8377], ["O", 0.7719, 0.572, 0.7536], ["La", 0.2824, 0.3997, 0.8133], ["La", 0.602, 0.2865, 0.8175], ["O", 0.5315, 0.8569, 0.6624], ["O", 0.3173, 0.1244, 0.6112], ["O", 0.8312, 0.8093, 0.8526], ["O", 0.2127, 0.3741, 0.6118], ["La", 0.5328, 0.4818, 0.7649], ["N", 0.0558, 0.6152, 0.7745], ["N", 0.9094, 0.4788, 0.7164], ["O", 0.8372, 0.0842, 0.6673], ["O", 0.9982, 0.9751, 0.6163], ["O", 0.3631, 0.8177, 0.9102], ["O", 0.9968, 0.3414, 0.7524], ["O", 0.498, 0.4198, 0.7168], ["La", 0.7479, 0.7712, 0.6419], ["O", 0.5075, 0.5739, 0.6443], ["N", 0.4244, 0.2768, 0.7907], ["O", 0.154, 0.4494, 0.6992], ["La", 0.4325, 0.1941, 0.6941], ["O", 0.4296, 0.7157, 0.7136], ["La", 0.117, 0.8382, 0.7526], ["La", 0.7322, 0.0783, 0.9352], ["La", 0.7928, 0.996, 0.8652], ["O", 0.2925, 0.422, 0.7609], ["O", 0.9149, 0.1672, 0.9653], ["La", 0.844, 0.1208, 0.7754], ["Zr", 0.8753, 0.4545, 0.7587], ["O", 0.3497, 0.998, 0.6662], ["O", 0.7136, 0.5751, 0.8998], ["O", 0.7048, 0.7316, 0.6895], ["O", 0.7067, 0.1464, 0.8876], ["O", 0.0081, 0.5517, 0.6081], ["N", 0.8798, 0.7106, 0.9595], ["La", 0.4788, 0.3487, 0.6302], ["La", 0.0318, 0.7901, 0.8708], ["N", 0.3288, 0.8359, 0.5984], ["La", 0.5233, 0.8121, 0.8079], ["La", 0.0545, 0.1918, 0.638], ["O", 0.9364, 0.3974, 0.6601]]}, "structure_after_r2scan": {"lattice_angstrom": [[9.567, 5.524, 0.0], [-9.567, 5.524, 0.0], [0.0, 0.0, 48.978]], "sites_fractional": [["Ga", 0.9984, 0.5064, 0.573], ["Ga", 0.1827, 0.8321, 0.5708], ["Ga", 0.0009, 0.9943, 0.577], ["Ga", 0.173, 0.344, 0.5746], ["Ga", 0.3309, 0.686, 0.5681], ["Ga", 0.3254, 0.163, 0.5748], ["Ga", 0.5028, 0.5071, 0.565], ["Ga", 0.6694, 0.8425, 0.5729], ["Ga", 0.4804, 0.9843, 0.5728], ["Ga", 0.6726, 0.3257, 0.5772], ["Ga", 0.8317, 0.6582, 0.5758], ["Ga", 0.8446, 0.1679, 0.5738], ["N", 0.1596, 0.6616, 0.5559], ["N", 0.3332, 0.0103, 0.5572], ["N", 0.1621, 0.1687, 0.5615], ["N", 0.3365, 0.5127, 0.5595], ["N", 0.5065, 0.8368, 0.557], ["N", 0.4999, 0.3347, 0.5625], ["N", 0.6726, 0.6741, 0.5602], ["N", 0.8411, 0.9997, 0.5602], ["N", 0.6638, 0.1552, 0.5623], ["N", 0.826, 0.4941, 0.5596], ["N", 0.0042, 0.8283, 0.5628], ["N", 0.0048, 0.3409, 0.5606], ["Ga", 0.1644, 0.6655, 0.5177], ["Ga", 0.3337, 0.0017, 0.5188], ["Ga", 0.1651, 0.1658, 0.5213], ["Ga", 0.3312, 0.5008, 0.519], ["Ga", 0.5021, 0.8349, 0.5184], ["Ga", 0.5003, 0.3301, 0.5205], ["Ga", 0.6705, 0.6705, 0.5196], ["Ga", 0.8355, 0.0007, 0.5206], ["Ga", 0.6662, 0.1646, 0.5215], ["Ga", 0.8321, 0.4992, 0.5205], ["Ga", 0.0005, 0.833, 0.5215], ["Ga", 0.0007, 0.3349, 0.5207], ["N", 0.0, 0.5, 0.5068], ["N", 0.1667, 0.8333, 0.5068], ["N", 0.0, 0.0, 0.5068], ["N", 0.1667, 0.3333, 0.5068], ["N", 0.3333, 0.6667, 0.5068], ["N", 0.3333, 0.1667, 0.5068], ["N", 0.5, 0.5, 0.5068], ["N", 0.6667, 0.8333, 0.5068], ["N", 0.5, 0.0, 0.5068], ["N", 0.6667, 0.3333, 0.5068], ["N", 0.8333, 0.6667, 0.5068], ["N", 0.8333, 0.1667, 0.5068], ["Ga", 0.0, 0.5, 0.4668], ["Ga", 0.1667, 0.8333, 0.4668], ["Ga", 0.0, 0.0, 0.4668], ["Ga", 0.1667, 0.3333, 0.4668], ["Ga", 0.3333, 0.6667, 0.4668], ["Ga", 0.3333, 0.1667, 0.4668], ["Ga", 0.5, 0.5, 0.4668], ["Ga", 0.6667, 0.8333, 0.4668], ["Ga", 0.5, 0.0, 0.4668], ["Ga", 0.6667, 0.3333, 0.4668], ["Ga", 0.8333, 0.6667, 0.4668], ["Ga", 0.8333, 0.1667, 0.4668], ["N", 0.1667, 0.6667, 0.4537], ["N", 0.3333, 1.0, 0.4537], ["N", 0.1667, 0.1667, 0.4537], ["N", 0.3333, 0.5, 0.4537], ["N", 0.5, 0.8333, 0.4537], ["N", 0.5, 0.3333, 0.4537], ["N", 0.6667, 0.6667, 0.4537], ["N", 0.8333, 1.0, 0.4537], ["N", 0.6667, 0.1667, 0.4537], ["N", 0.8333, 0.5, 0.4537], ["N", 0.0, 0.8333, 0.4537], ["N", 1.0, 0.3333, 0.4537], ["Ga", 0.1667, 0.6667, 0.4138], ["Ga", 0.3333, 1.0, 0.4138], ["Ga", 0.1667, 0.1667, 0.4138], ["Ga", 0.3333, 0.5, 0.4138], ["Ga", 0.5, 0.8333, 0.4138], ["Ga", 0.5, 0.3333, 0.4138], ["Ga", 0.6667, 0.6667, 0.4138], ["Ga", 0.8333, 1.0, 0.4138], ["Ga", 0.6667, 0.1667, 0.4138], ["Ga", 0.8333, 0.5, 0.4138], ["Ga", 0.0, 0.8333, 0.4138], ["Ga", 1.0, 0.3333, 0.4138], ["N", 0.0, 0.5, 0.4007], ["N", 0.1667, 0.8333, 0.4007], ["N", 0.0, 0.0, 0.4007], ["N", 0.1667, 0.3333, 0.4007], ["N", 0.3333, 0.6667, 0.4007], ["N", 0.3333, 0.1667, 0.4007], ["N", 0.5, 0.5, 0.4007], ["N", 0.6667, 0.8333, 0.4007], ["N", 0.5, 0.0, 0.4007], ["N", 0.6667, 0.3333, 0.4007], ["N", 0.8333, 0.6667, 0.4007], ["N", 0.8333, 0.1667, 0.4007], ["Ga", 0.0, 0.5, 0.3607], ["Ga", 0.1667, 0.8333, 0.3607], ["Ga", 0.0, 0.0, 0.3607], ["Ga", 0.1667, 0.3333, 0.3607], ["Ga", 0.3333, 0.6667, 0.3607], ["Ga", 0.3333, 0.1667, 0.3607], ["Ga", 0.5, 0.5, 0.3607], ["Ga", 0.6667, 0.8333, 0.3607], ["Ga", 0.5, 0.0, 0.3607], ["Ga", 0.6667, 0.3333, 0.3607], ["Ga", 0.8333, 0.6667, 0.3607], ["Ga", 0.8333, 0.1667, 0.3607], ["N", 0.1667, 0.6667, 0.3477], ["N", 0.3333, 1.0, 0.3477], ["N", 0.1667, 0.1667, 0.3477], ["N", 0.3333, 0.5, 0.3477], ["N", 0.5, 0.8333, 0.3477], ["N", 0.5, 0.3333, 0.3477], ["N", 0.6667, 0.6667, 0.3477], ["N", 0.8333, 1.0, 0.3477], ["N", 0.6667, 0.1667, 0.3477], ["N", 0.8333, 0.5, 0.3477], ["N", 0.0, 0.8333, 0.3477], ["N", 1.0, 0.3333, 0.3477], ["H", 0.3333, 1.0, 0.3269], ["H", 0.1667, 0.1667, 0.3269], ["H", 0.3333, 0.5, 0.3269], ["H", 0.5, 0.8333, 0.3269], ["H", 0.6667, 0.6667, 0.3269], ["H", 0.6667, 0.1667, 0.3269], ["H", 0.8333, 0.5, 0.3269], ["H", 0.0, 0.8333, 0.3269], ["H", 1.0, 0.3333, 0.3269], ["Ga", 0.0005, 0.5022, 0.009], ["Ga", 0.1745, 0.8377, 0.9989], ["Ga", 0.991, 0.9939, 0.0052], ["Ga", 0.165, 0.3349, 0.0035], ["Ga", 0.3213, 0.6506, 0.9989], ["Ga", 0.3258, 0.1602, 0.0005], ["Ga", 0.5018, 0.4912, 0.996], ["Ga", 0.6487, 0.8275, 0.997], ["Ga", 0.5032, 0.0127, 0.9972], ["Ga", 0.6766, 0.335, 0.9988], ["Ga", 0.8361, 0.6768, 0.9952], ["Ga", 0.8411, 0.1652, 0.9993], ["N", 0.1665, 0.6684, 0.0146], ["N", 0.3341, 0.0011, 0.0139], ["N", 0.1591, 0.1651, 0.0132], ["N", 0.3365, 0.4939, 0.0135], ["N", 0.4872, 0.8308, 0.0119], ["N", 0.502, 0.3263, 0.0123], ["N", 0.6635, 0.6661, 0.0106], ["N", 0.8225, 0.9899, 0.0131], ["N", 0.6766, 0.1694, 0.0127], ["N", 0.8342, 0.5064, 0.0128], ["N", 0.0061, 0.8354, 0.0131], ["N", 0.0007, 0.3347, 0.0148], ["Ga", 0.1697, 0.6699, 0.054], ["Ga", 0.3343, 0.9999, 0.0528], ["Ga", 0.1672, 0.1666, 0.0538], ["Ga", 0.336, 0.5009, 0.053], ["Ga", 0.4984, 0.8339, 0.0516], ["Ga", 0.5005, 0.3332, 0.052], ["Ga", 0.6658, 0.6669, 0.051], ["Ga", 0.8295, 0.9975, 0.0531], ["Ga", 0.6668, 0.1664, 0.0522], ["Ga", 0.8301, 0.501, 0.0532], ["Ga", 0.0009, 0.8316, 0.0529], ["Ga", 0.9994, 0.3316, 0.0547], ["N", 0.0, 0.5, 0.0661], ["N", 0.1667, 0.8333, 0.0661], ["N", 0.0, 0.0, 0.0661], ["N", 0.1667, 0.3333, 0.0661], ["N", 0.3333, 0.6667, 0.0661], ["N", 0.3333, 0.1667, 0.0661], ["N", 0.5, 0.5, 0.0661], ["N", 0.6667, 0.8333, 0.0661], ["N", 0.5, 0.0, 0.0661], ["N", 0.6667, 0.3333, 0.0661], ["N", 0.8333, 0.6667, 0.0661], ["N", 0.8333, 0.1667, 0.0661], ["Ga", 0.0, 0.5, 0.1061], ["Ga", 0.1667, 0.8333, 0.1061], ["Ga", 0.0, 0.0, 0.1061], ["Ga", 0.1667, 0.3333, 0.1061], ["Ga", 0.3333, 0.6667, 0.1061], ["Ga", 0.3333, 0.1667, 0.1061], ["Ga", 0.5, 0.5, 0.1061], ["Ga", 0.6667, 0.8333, 0.1061], ["Ga", 0.5, 0.0, 0.1061], ["Ga", 0.6667, 0.3333, 0.1061], ["Ga", 0.8333, 0.6667, 0.1061], ["Ga", 0.8333, 0.1667, 0.1061], ["N", 0.1667, 0.6667, 0.1191], ["N", 0.3333, 1.0, 0.1191], ["N", 0.1667, 0.1667, 0.1191], ["N", 0.3333, 0.5, 0.1191], ["N", 0.5, 0.8333, 0.1191], ["N", 0.5, 0.3333, 0.1191], ["N", 0.6667, 0.6667, 0.1191], ["N", 0.8333, 1.0, 0.1191], ["N", 0.6667, 0.1667, 0.1191], ["N", 0.8333, 0.5, 0.1191], ["N", 0.0, 0.8333, 0.1191], ["N", 1.0, 0.3333, 0.1191], ["Ga", 0.1667, 0.6667, 0.1591], ["Ga", 0.3333, 1.0, 0.1591], ["Ga", 0.1667, 0.1667, 0.1591], ["Ga", 0.3333, 0.5, 0.1591], ["Ga", 0.5, 0.8333, 0.1591], ["Ga", 0.5, 0.3333, 0.1591], ["Ga", 0.6667, 0.6667, 0.1591], ["Ga", 0.8333, 1.0, 0.1591], ["Ga", 0.6667, 0.1667, 0.1591], ["Ga", 0.8333, 0.5, 0.1591], ["Ga", 0.0, 0.8333, 0.1591], ["Ga", 1.0, 0.3333, 0.1591], ["N", 0.0, 0.5, 0.1721], ["N", 0.1667, 0.8333, 0.1721], ["N", 0.0, 0.0, 0.1721], ["N", 0.1667, 0.3333, 0.1721], ["N", 0.3333, 0.6667, 0.1721], ["N", 0.3333, 0.1667, 0.1721], ["N", 0.5, 0.5, 0.1721], ["N", 0.6667, 0.8333, 0.1721], ["N", 0.5, 0.0, 0.1721], ["N", 0.6667, 0.3333, 0.1721], ["N", 0.8333, 0.6667, 0.1721], ["N", 0.8333, 0.1667, 0.1721], ["Ga", 0.0, 0.5, 0.2121], ["Ga", 0.1667, 0.8333, 0.2121], ["Ga", 0.0, 0.0, 0.2121], ["Ga", 0.1667, 0.3333, 0.2121], ["Ga", 0.3333, 0.6667, 0.2121], ["Ga", 0.3333, 0.1667, 0.2121], ["Ga", 0.5, 0.5, 0.2121], ["Ga", 0.6667, 0.8333, 0.2121], ["Ga", 0.5, 0.0, 0.2121], ["Ga", 0.6667, 0.3333, 0.2121], ["Ga", 0.8333, 0.6667, 0.2121], ["Ga", 0.8333, 0.1667, 0.2121], ["N", 0.1667, 0.6667, 0.2252], ["N", 0.3333, 1.0, 0.2252], ["N", 0.1667, 0.1667, 0.2252], ["N", 0.3333, 0.5, 0.2252], ["N", 0.5, 0.8333, 0.2252], ["N", 0.5, 0.3333, 0.2252], ["N", 0.6667, 0.6667, 0.2252], ["N", 0.8333, 1.0, 0.2252], ["N", 0.6667, 0.1667, 0.2252], ["N", 0.8333, 0.5, 0.2252], ["N", 0.0, 0.8333, 0.2252], ["N", 1.0, 0.3333, 0.2252], ["H", 0.3333, 1.0, 0.246], ["H", 0.1667, 0.1667, 0.246], ["H", 0.3333, 0.5, 0.246], ["H", 0.5, 0.8333, 0.246], ["H", 0.6667, 0.6667, 0.246], ["H", 0.6667, 0.1667, 0.246], ["H", 0.8333, 0.5, 0.246], ["H", 0.0, 0.8333, 0.246], ["H", 1.0, 0.3333, 0.246], ["Zr", 0.3343, 0.4766, 0.9382], ["La", 0.3205, 0.2829, 0.8777], ["O", 0.604, 0.8361, 0.9602], ["La", 0.5287, 0.1059, 0.7565], ["N", 0.2628, 0.739, 0.6583], ["O", 0.4503, 0.6055, 0.91], ["O", 0.2953, 0.1418, 0.9637], ["La", 0.7061, 0.9385, 0.7113], ["N", 0.0949, 0.0573, 0.7745], ["O", 0.4065, 0.491, 0.8523], ["La", 0.1946, 0.8896, 0.6353], ["N", 0.3199, 0.6423, 0.8126], ["O", 0.5048, 0.2562, 0.9086], ["N", 0.504, 0.0396, 0.959], ["N", 0.4859, 0.4501, 0.9586], ["O", 0.7781, 0.6263, 0.6124], ["O", 0.8959, 0.174, 0.6098], ["La", 0.0817, 0.0624, 0.9298], ["N", 0.3559, 0.9312, 0.7852], ["La", 0.4355, 0.5451, 0.6905], ["La", 0.409, 0.7135, 0.6294], ["La", 0.2647, 0.0859, 0.8143], ["N", 0.6851, 0.316, 0.6153], ["N", 0.2712, 0.8325, 0.853], ["O", 0.6603, 0.982, 0.7586], ["La", 0.6504, 0.6299, 0.8522], ["N", 0.2053, 0.295, 0.9184], ["La", 0.2562, 0.6039, 0.7471], ["La", 0.8943, 0.8549, 0.8012], ["O", 0.7533, 0.4752, 0.8452], ["La", 0.6973, 0.7154, 0.9294], ["La", 0.009, 0.6139, 0.9444], ["O", 0.2162, 0.7735, 0.7124], ["O", 0.452, 0.1867, 0.8492], ["O", 0.2036, 0.8172, 0.9625], ["La", 0.7556, 0.4062, 0.8888], ["La", 0.9597, 0.3022, 0.7039], ["N", 0.7615, 0.2976, 0.7743], ["O", 0.9858, 0.5951, 0.9007], ["O", 0.3362, 0.3052, 0.6677], ["O", 0.5686, 0.0684, 0.706], ["N", 0.2703, 0.6, 0.962], ["Zr", 0.0912, 0.6094, 0.6829], ["Zr", 0.3979, 0.8772, 0.6885], ["O", 0.8046, 0.0243, 0.8136], ["O", 0.631, 0.6684, 0.8009], ["La", 0.715, 0.1115, 0.639], ["O", 0.9689, 0.6853, 0.6631], ["N", 0.585, 0.8252, 0.8535], ["Zr", 0.3934, 0.8257, 0.949], ["Zr", 0.8474, 0.4915, 0.6352], ["O", 0.3253, 0.1016, 0.7303], ["La", 0.3614, 0.6798, 0.8691], ["N", 0.8413, 0.9621, 0.9135], ["O", 0.6701, 0.4345, 0.6643], ["N", 0.0727, 0.8338, 0.8154], ["Zr", 0.4937, 0.2591, 0.9478], ["La", 0.4287, 0.0254, 0.882], ["Zr", 0.2177, 0.7611, 0.81], ["O", 0.698, 0.3467, 0.9612], ["La", 0.1959, 0.2142, 0.7431], ["O", 0.9324, 0.1086, 0.7278], ["La", 0.7852, 0.5903, 0.7028], ["O", 0.6503, 0.8625, 0.6099], ["O", 0.1925, 0.0182, 0.8919], ["O", 0.1882, 0.2223, 0.8379], ["O", 0.824, 0.6188, 0.7528], ["La", 0.2993, 0.4271, 0.8108], ["La", 0.64, 0.2862, 0.8183], ["O", 0.5581, 0.8916, 0.6613], ["O", 0.3129, 0.1431, 0.6122], ["O", 0.8674, 0.8411, 0.8494], ["O", 0.2297, 0.38, 0.6105], ["La", 0.5771, 0.4957, 0.7663], ["N", 0.1029, 0.6539, 0.772], ["N", 0.9407, 0.5072, 0.7151], ["O", 0.8785, 0.1083, 0.6667], ["O", 0.9996, 0.9699, 0.6155], ["O", 0.3845, 0.8323, 0.9105], ["O", 0.0444, 0.3809, 0.7519], ["O", 0.5422, 0.4447, 0.7167], ["La", 0.7651, 0.789, 0.6418], ["O", 0.5223, 0.595, 0.6445], ["N", 0.4728, 0.2882, 0.7906], ["O", 0.1888, 0.4859, 0.6966], ["La", 0.4668, 0.2223, 0.6931], ["O", 0.459, 0.7516, 0.7124], ["La", 0.1471, 0.8689, 0.753], ["La", 0.7401, 0.0795, 0.9336], ["La", 0.8036, 0.0089, 0.8637], ["O", 0.3445, 0.4562, 0.7591], ["O", 0.917, 0.1728, 0.966], ["La", 0.8795, 0.1581, 0.7742], ["Zr", 0.9185, 0.4921, 0.7577], ["O", 0.3544, 0.0188, 0.6671], ["O", 0.704, 0.5775, 0.8948], ["O", 0.7237, 0.7574, 0.6891], ["O", 0.7081, 0.1566, 0.8887], ["O", 0.0068, 0.5737, 0.6074], ["N", 0.8767, 0.7114, 0.9586], ["La", 0.4919, 0.372, 0.6297], ["La", 0.051, 0.8029, 0.8666], ["N", 0.3277, 0.8376, 0.5977], ["La", 0.5567, 0.8386, 0.8047], ["La", 0.09, 0.1952, 0.6371], ["O", 0.9456, 0.419, 0.66]]}, "definitions": "The barrier for holes is the channel's valence edge less the insulator's, and that for electrons is the insulator's conduction edge less the channel's. By our own rule, the glass's valence edge passes over one filled level for every 20 anions, which in oxides usually puts it 0.2 to 0.7 eV under the highest, and with nitrogen can put it further. Its conduction edge passes over up to as many empty levels that are spread over fewer than ten atoms.", "run_times": ["r²SCAN and HSE06 on the channel's crystal (4 atoms): 11 s on 16 vCPUs (Intel Xeon).", "melt, quench and vibrations of the glass with PET-MAD, 6 runs (96 atoms): 1,643 to 3,954 s each on 4 vCPUs (AMD EPYC).", "r²SCAN relaxation of the glass in the DFT code, 6 runs (96 atoms): 347 to 2,919 s each on 16 vCPUs (AMD EPYC, Intel Xeon).", "levels of the glass in the DFT code, once with HSE06 and twice with dielectric-dependent PBE0, 6 runs (96 atoms): 234 to 746 s each on 16 vCPUs (AMD EPYC, Intel Xeon).", "melt and quench of the insulator on the channel with PET-MAD, 10 runs (274 atoms): 564 to 1,805 s each on 16 vCPUs (AMD EPYC, Intel Xeon).", "r²SCAN relaxation of the stack in the DFT code, 10 runs (364 atoms): 614 to 1,422 s each on 16 vCPUs (AMD EPYC, Intel Xeon)."]}